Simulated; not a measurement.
{"formula": "V2GeC", "space_group": "P6_3/mmc", "property": "the thermal expansion, the Grüneisen parameter, and the volume and bulk modulus when warm", "method": {"name": "quasi-harmonic phonons, starting from the crystal as relaxed in r²SCAN", "program": "The DFT code; the learned potential PET-OMAD; the learned potential PET-MAD; the learned potential PET-OMat", "settings": {"functional": "r2SCAN", "axes": false}, "run_in": "r²SCAN", "by_quantity": ["bulk modulus: r²SCAN, Reuss's bound at 300 K", "Grüneisen parameter: r²SCAN, quasi-harmonic to first order, at 300 K", "heat capacity: r²SCAN, quasi-harmonic to first order, at constant pressure, with the electrons' part, if any, at 300 K", "linear thermal expansion: r²SCAN, quasi-harmonic to first order, at 300 K; a mean over directions", "mean linear thermal expansion: r²SCAN, quasi-harmonic to first order; a mean over directions"], "in_general": "Phonons at a few wavevectors are calculated with the crystal pulled and pushed, after relaxing it in the chosen functional. Grüneisen's relation gives the expansion, at the volume of 0 K. Further anharmonicity and magnetic disorder are left out. For 50 simple crystals at 300 K, PBEsol and r²SCAN were typically 5–10% off measurement, and one time in ten a quarter off (Adachi, 2009; Corruccini and Gniewek, 1961; others). The DFT code gives the forces and stresses. Our own scripts take the compliance and the phonons by finite differences, and sum over the modes. Learned potentials, on structures that they relaxed, usually guide the choice of wavevectors and swelling.", "caveats": ["Learned potentials only chose its wavevectors and screened its stability.", "This first-order formula was chosen here over the full quasi-harmonic one because it matched measured expansions better, and this crystal may have been among those compared."]}, "values": {"mean_linear_thermal_expansion_at_300_K_by_r²SCAN_in_10⁻⁶/K": 8.5, "mean_linear_thermal_expansion_from_300_to_1000_K_by_r²SCAN_in_10⁻⁶/K": 9.7, "mean_Grüneisen_parameter_at_300_K_by_r²SCAN": 1.7, "thermal_pressure_coefficient_at_300_K_by_r²SCAN_in_MPa/K": 4.86, "Reuss_bulk_modulus_at_300_K_by_r²SCAN_in_GPa": "188.1 (and 196.9 at 0 K without vibrations)", "heat_capacity_at_constant_pressure_at_300_K_by_r²SCAN_in_J/(K·mol_of_atoms)": 20.6, "volume_at_300_K_with_vibrations_by_r²SCAN_in_Å³_per_atom": "11.86 (and 11.73 without them)", "mean_linear_thermal_expansion_at_300_K_in_the_full_quasi-harmonic_approximation_by_r²SCAN_in_10⁻⁶/K": 8.8, "share_of_the_positive_part_of_the_expansion_at_300_K_that_modes_with_a_negative_Grüneisen_parameter_cancel_by_r²SCAN_in_%": 0}, "structure": {"cell": {"a": 3.001, "c": 12.031}, "sites": [["V", "4f", "1/3", "2/3", 0.5888], ["Ge", "2c", "1/3", "2/3", 0.25], ["C", "2a", 0, 0, 0]], "relaxed_in": "r²SCAN", "starting_structure": "a calculated one from the Materials Project"}, "notes_on_the_results": {"notes": ["Thermal expansion, quasi-harmonic to first order, in the DFT code with r²SCAN. The phonons are frozen waves at 2 special wavevectors, in supercells of up to 32 atoms, with the crystal pulled and pushed by up to 0.8%. The wavevectors were chosen by the learned potentials PET-OMAD and PET-MAD, which give 8.5 and 10.4 × 10⁻⁶/K for the mean coefficient, on structures that the potentials relaxed and DFT didn't. In our tests such a set typically missed a denser one's mean coefficient by 1%, and one time in ten by 4%.", "At 300 K the mean linear coefficient is 8.5 × 10⁻⁶/K. The mean coefficient is 3.9 at 100 K, 7.1 at 200 K, 9.1 at 400 K, 9.5 at 500 K, 10.0 at 700 K, 10.3 at 1000 K and 10.5 at 1300 K, and averages 9.7 from 300 to 1000 K. The modes and the stiffness are kept as at 0 K, so a real crystal's coefficient usually rises further when hot.", "At 300 K the coefficient is the mean Grüneisen parameter, 1.70, times the heat capacity, 2.85 J/(K cm³), over three times the bulk modulus, 191.7 GPa by Reuss's bound, all at the volume that zero-point motion gives at 0 K. The first two multiply to the thermal pressure coefficient, by which the pressure rises at fixed volume: 4.86 MPa/K. The full quasi-harmonic approximation, which lets the crystal soften as it swells and here, as a simplification, takes each frequency as a straight line in the strain, gives 8.8 × 10⁻⁶/K, which is no surer.", "The lowest third of the modes, at 160 cm⁻¹ on average and with 63% of their kinetic energy on Ge, have a Grüneisen parameter of 1.80, and add 3.5 × 10⁻⁶/K to the mean coefficient. For the middle third (268 cm⁻¹, 87% on V) those are 1.87 and 3.3, and for the highest (558 cm⁻¹, 70% on C) 1.34 and 1.5. In our test, a finer set of wavevectors typically moved such a parameter by under 0.1, but by up to 0.4, and a frequency by up to 6%. The electrons add 0.1 × 10⁻⁶/K to the mean coefficient. No mode at these wavevectors has a negative Grüneisen parameter.", "Zero-point motion changes the static crystal's volume by +0.64%, and warming to 300 K by a further +0.45%, which makes 11.86 Å³ per atom. That takes the bulk modulus from the static crystal's 196.9 GPa to 188.1. The heat capacity at 300 K is 20.3 J/(K·mol of atoms) at constant volume, and 20.6 at constant pressure. Of each, 0.4 is the electrons'.", "The calculated modes' frequencies follow, in cm⁻¹ at the volume of 0 K, with each one's Grüneisen parameter under an even pressure in brackets. At q = (1/4, 0, 1/2), which stands for 50.0% of the zone: 2 × 110 (1.60), 2 × 111 (1.92), 2 × 174 (1.58), 2 × 184 (2.07), 2 × 211 (2.00), 2 × 249 (1.99), 2 × 266 (1.42), 2 × 294 (1.91), 2 × 339 (1.68), 2 × 616 (1.21), 2 × 641 (1.03), 2 × 657 (1.19). At q = (1/4, 1/4, 1/2), which stands for 50.0% of the zone: 2 × 133 (1.84), 2 × 155 (1.89), 2 × 203 (1.48), 2 × 230 (2.30), 2 × 243 (1.74), 2 × 258 (2.21), 2 × 300 (1.71), 2 × 301 (1.62), 2 × 334 (1.61), 2 × 590 (1.24), 2 × 640 (1.14), 2 × 647 (1.17). Here q is in the reciprocal axes of the conventional cell.", "In DFT the crystal is stable at the wavevectors that were calculated, near the volume that zero-point motion gives it, and hasn't been tested elsewhere. The electrons are smeared by 0.25 eV, which can hide an instability that comes from states near the Fermi level. The crystal is stable throughout the zone in the learned potentials PET-OMAD, PET-MAD and PET-OMat, on structures that the potentials relaxed and DFT didn't. Left out are defects, melting and other changes of phase, and any anharmonicity beyond the modes' shift with strain."], "on_the_method": {"caveats": ["The wavevectors were chosen by the learned potentials PET-OMAD and PET-MAD, which give 8.5 and 10.4 × 10⁻⁶/K for the mean coefficient, on structures that the potentials relaxed and DFT didn't. In our tests such a set typically missed a denser one's mean coefficient by 1%, and one time in ten by 4%.", "For the middle third (268 cm⁻¹, 87% on V) those are 1.87 and 3.3, and for the highest (558 cm⁻¹, 70% on C) 1.34 and 1.5. In our test, a finer set of wavevectors typically moved such a parameter by under 0.1, but by up to 0.4, and a frequency by up to 6%."]}}, "run_times": {"this_calculation": ["The learned potential PET-OMAD, relaxation, and quasi-harmonic phonons in supercells (8-atom unit cell): 63 s on 4 vCPUs (Intel Xeon).", "The learned potential PET-MAD, relaxation, and quasi-harmonic phonons in supercells (8-atom unit cell): 66 s on 4 vCPUs (Intel Xeon).", "The learned potential PET-OMat, relaxation, and quasi-harmonic phonons in supercells (8-atom unit cell): 62 s on 4 vCPUs (Intel Xeon).", "r²SCAN single point, 10 runs (8 atoms, 1,024 k-points): 9 to 12 s each on 4 vCPUs (AMD EPYC), summing to 93 s.", "r²SCAN single point, 14 runs (32 atoms): from 39 s (80 k-points) to 3.9 min (84 k-points) on 16 vCPUs, summing to 19 min.", "Together these used 5.5 vCPU-hours."]}}